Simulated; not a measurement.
{"formula": "LaCrMoO6", "space_group": "P-31c", "property": "band gap", "method": {"name": "HSE06, without phonons or spin–orbit coupling", "program": "dft", "known_error": "In our tests on 44 magnetic insulators of 3d metals, HSE06 missed the measured gap, mostly an edge of absorption, by 0.7 eV on average, and was usually too wide."}, "notes": ["The least direct gap is taken within one spin.", "HSE06's band edges were sought on its k-mesh, at points where the ground state's bands lie at or near their edges, and where its own levels pointed to a narrower gap. So a place that symmetry doesn't fix is usually taken from those bands, and is only rough.", "Excitations within a partly filled d shell can absorb light far below this gap.", "Coordinates of k are in the reciprocal axes of the conventional cell.", "The remaining notes are on the crystal's structure and ground state.", "r²SCAN+U can choose the wrong magnetic order, or give one to a crystal that really has none."], "caution": "The crystal's structure or ground state is in some doubt; see the notes after the results.", "structure": {"cell": {"a": 5.152, "c": 10.308}, "sites": [["La", "2b", 0, 0, 0], ["Cr", "2c", "1/3", "2/3", 0.25], ["Mo", "2d", "2/3", "1/3", 0.25], ["O", "12i", 0.0083, 0.3792, 0.6456]], "relaxed_in": "r²SCAN+U (U = 1 eV on Cr and 2.7 eV on Mo)", "starting_structure": "a calculated one from the Open Quantum Materials Database"}, "values": {"band_gap_eV": 2.68, "gap_type": "indirect", "valence_top_at": "near k = (0.65, −0.31, 0.35)", "conduction_bottom_at": "Γ", "least_direct_gap_eV": 2.75, "least_direct_gap_at": "Γ", "sizes_of_the_largest_moments_within_atomic_spheres_μB": {"Cr": 2.43}}, "ground_state": {"method": "r²SCAN+U", "program": "dft", "energy_above_hull_meV_per_atom": 51, "band_gap_eV": 1.6, "magnetic_order": "ferromagnetic", "kind_of_order_is_decided_in_this_method": false}, "notes_on_the_results": {"notes": ["Both edges belong to the majority spin.", "The remaining notes are on the crystal's structure and ground state.", "The magnetic order is undecided, since the lowest states are too close to rank with confidence.", "The gap depends on the order: in r²SCAN+U and on the same k-points, another state, with opposed spins and no net moment, has a gap that is 0.13 eV wider."]}, "run_times": {"this_property": ["HSE06 single point with band energies (18 atoms, 32 k-points, bands at 2 k-points, spin-polarised): 47 s on 16 vCPUs (AMD EPYC)."]}}